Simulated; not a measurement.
{"step": "CH3NH2* → CH3NH* + H*", "face": "ZrSi₂(021)", "about": "Part of a network of reactions for the thermal atomic layer deposition of ZrSi2 on itself. The slab was cut from the crystal at rev-vdW-DF2's lattice (a = 3.698, b = 14.789, c = 3.674 Å), and is 8.9 Å thick, with its lowest 56% of atoms held and Si outermost. In rev-vdW-DF2 it had the lowest surface energy, by only 2.8%, of 36 endings of 9 low-index faces that aren't polar, each in its smallest cell, at chemical potentials midway between those of the film's equilibria with its two neighbouring solids. In rev-vdW-DF2's tests of this slab with Cl, CO and an adatom, a finer k-mesh than the energies' moved an energy of adsorption by up to 0.02 eV (1.3%), a wider cell (where the site was the same) by 0.03 eV (2.3%), and more held layers by 0.10 eV (7.1%), where the percentages are of those energies' mean size. By rev-vdW-DF2's static energies this ending would take up more Si even at the film's Si-poor limit, so a lone fragment here binds to a face that would probably be partly covered.", "method": "Plane-wave PAW DFT in our DFT code. rev-vdW-DF2 made the structures and vibrations, from starts that learned potentials proposed, and r²SCAN+rVV10, optB88-vdW and RPBE are single points on those structures. optB88-vdW is close kin to rev-vdW-DF2, so their agreement shows little, and RPBE has no dispersion, so it binds large fragments too weakly. A star marks what is adsorbed. Each fragment is alone in its cell on a clean face, where a film that grows is crowded and rough. Energies are electronic, with no zero-point energy unless they say so. The slab is Zr18Si36, with its lowest 30 atoms held, in a cell of 0.92 nm² by 25 Å, with a dipole correction. Its k-mesh is 2×2 shifted for structures and 3×3 for energies, which are extrapolated from a Gaussian smearing of 0.2 eV. Each energy had a search for lower electronic states. rev-vdW-DF2's also tested for a magnet, and the other methods have spin only where it found one. Wavenumbers are with the slab held still, so by the reduced mass the stretch of a bond to one of its atoms is too low, by up to about half where that atom is much the lighter. Reactants and products are each at their lowest found, and apart, from runs that aren't among those timed here. Free molecules and solids were relaxed in rev-vdW-DF2 too, in cells and meshes of their own, and each method has one cutoff for them and the slab. Atoms count as bonded within 1.22 times the sum of their covalent radii plus 0.1 Å, and hollows of different stacking aren't told apart.", "search": "The learned potential PET-MAD began 18 scans and 40 guesses with the bonds half made, and refined the lowest, which it also tried at 24 other places. Another learned potential climbed from 32 copies of the lowest tops. DFT tried 3 of the lowest paths, and a lower one may exist. Moves between sites and conformers are taken to be faster than the step. One calculator jumped between all these structures, which is the likely cause of any warning on its trajectory's energy.", "known_errors": ["Against 15 barriers of small molecules on Ru, Rh, Ir and NiAl, derived from measurements (three are those of functionals that match molecular beams, one of them RPBE), the mean absolute error was 0.41 eV (46% of the mean size) in rev-vdW-DF2, 0.50 (55%) in r²SCAN+rVV10, 0.35 (39%) in optB88-vdW and 0.16 (18%) in RPBE. On average rev-vdW-DF2 put the 7 from the gas 0.56 eV (77%) too low, the 5 splittings on the surface 0.29 eV (31%) too low and the 3 recombinations 0.28 eV (22%) too high. In rev-vdW-DF2, 29 differences between them of over 0.2 eV (0.87 on average) were 58% off, and 86% had the right sign. So rev-vdW-DF2 missed our pass mark (0.2 eV and 25%, with differences under 50% off and 85% right in sign). RPBE met it. Trends between faces are barely tested. No measured case had a halogen, a precursor or a large ligand, or was on Mo or a silicide.", "A random 162 steps were searched again on PET-MAD alone, about three times as hard and from another seed. In rev-vdW-DF2 its top was over 0.1 eV lower (about 14% of a typical barrier) in 24, and that much higher in 11. Only 10 of the lower ones were converged saddles that lead to the products, and those were at most 0.5 eV lower.", "As a test of the program alone, VASP made r²SCAN+rVV10 single points on the same structures for 1099 steps of smaller fragments without spin. Its barriers differed from our DFT code's by a mean 0.004 eV (0.6% of their mean size), and by at most 0.03."], "outcome": "The top is a saddle that was converged on DFT's forces, with a negative curvature along its mode. DFT relaxations from its two sides gave the structures before and after it. Those could stop at 0.05 eV/Å, so either may be a shelf and no true minimum.", "top_above_the_reactants_eV": {"rev-vdW-DF2": 0.69, "r²SCAN+rVV10": 0.7, "optB88-vdW": 0.77, "RPBE": 0.87, "range": "0.18 eV, 24% of their mean size (0.08 eV without RPBE)"}, "top_above_the_free_molecule_eV": {"rev-vdW-DF2": -0.38, "r²SCAN+rVV10": -0.43, "optB88-vdW": -0.33, "RPBE": 0.42, "range": "0.85 eV, 218% of their mean size (0.10 eV without RPBE)", "signs": "differ, but only by RPBE's"}, "reaction_energy_eV": {"rev-vdW-DF2": -1.11, "r²SCAN+rVV10": -1.25, "optB88-vdW": -1.09, "RPBE": -0.93, "range": "0.32 eV, 29% of their mean size (0.16 eV without RPBE)", "signs": "agree"}, "rates": {"about": "By transition-state theory, at kT/h over the highest in free energy of the top and the two sides, with no tunnelling, diffusion or count of equivalent paths. Where two fragments meet, a constant is per site, and is to be multiplied by both coverages. The adsorbate's atoms vibrate harmonically on a rigid slab, with imaginary modes and those under 50 cm⁻¹ raised to that, which understates the entropy of what is loosely bound.", "°C": [200, 300, 400], "forward": {"rev-vdW-DF2_zero_point_change_to_the_top_eV": -0.18, "rev-vdW-DF2_prefactor_over_the_top_at_300_°C_per_s": "2.8e+12", "log10_rate_constant_per_s": {"rev-vdW-DF2": [7.0, 7.9, 8.6], "r²SCAN+rVV10": [6.9, 7.9, 8.6], "optB88-vdW": [6.1, 7.3, 8.1], "RPBE": [5.0, 6.4, 7.3], "range": [2.0, 1.5, 1.3], "range_without_RPBE": [0.9, 0.6, 0.5]}}, "backward": {"rev-vdW-DF2_zero_point_change_to_the_top_eV": -0.04, "rev-vdW-DF2_prefactor_over_the_top_at_300_°C_per_s": "1.2e+13", "log10_rate_constant_per_s": {"rev-vdW-DF2": [-5.7, -2.4, -0.1], "r²SCAN+rVV10": [-7.3, -3.7, -1.2], "optB88-vdW": [-6.4, -3.0, -0.5], "RPBE": [-5.7, -2.4, -0.1], "range": [1.6, 1.3, 1.1], "range_without_RPBE": [1.6, 1.3, 1.1]}}, "from_the_gas": {"about": "Of an ideal gas that is trapped at every collision, and then either leaves or takes this step, on 15 sites a nm².", "collisions_per_site_and_s_at_10_Pa": [14000.0, 13000.0, 12000.0], "log10_chance_per_collision": {"rev-vdW-DF2": [-0.1, -0.3, -0.7], "r²SCAN+rVV10": [0.0, -0.2, -0.4], "optB88-vdW": [-0.3, -0.7, -1.1], "RPBE": [-7.9, -7.1, -6.6], "range": [7.9, 6.9, 6.2], "range_without_RPBE": [0.3, 0.5, 0.7]}}}, "in_rev-vdW-DF2": {"apart": {"CH3NH2*": "N to 1 Zr", "CH3NH*": "N to 1 Si and 1 Zr", "H*": "H to 1 Si and 1 Zr"}, "along_the_path": {"before": {"eV_against_the_top_on_the_structures_mesh": -0.6, "parting_N5–H6_Å": 1.03, "bonded": "N to 1 Si"}, "top": {"eV_against_the_top_on_the_structures_mesh": 0.0, "parting_N5–H6_Å": 1.38, "bonded": "N to 1 Si and 1 Zr; H to 1 Zr"}, "after": {"eV_against_the_top_on_the_structures_mesh": -1.31, "parting_N5–H6_Å": 2.71, "bonded": "N to 1 Si and 1 Zr; H to 1 Si and 1 Zr"}}, "at_the_top": {"bonds_to_the_slab_Å": {"N5–Si(s)": [1.96], "N5–Zr(s)": [2.52], "H6–Zr(s)": [2.05]}, "own_bonds_Å": {"C1–H2": 1.1, "C1–H3": 1.1, "C1–H4": 1.1, "C1–N5": 1.49, "N5–H7": 1.04}, "bader_charge_e": -0.44, "bader_charges_e": {"C1": 0.29, "H2": 0.04, "H3": 0.03, "H4": 0.03, "N5": -1.27, "H6": 0.06, "H7": 0.38}, "work_function_eV": {"clean": 4.95, "with_it": 4.11}, "d_band_centre_of_the_bonded_atoms_when_clean_eV": 1.3, "largest_move_of_a_slab_atom_Å": 0.22, "wavenumbers_cm-1": "1267i 93 130 167 245 304 424 719 979 1029 1096 1137 1298 1402 1434 1440 1495 2941 3016 3033 3170", "structure_Å": "C1 0.00 0.00 2.01; H2 0.50 0.92 1.69; H3 -0.88 0.26 2.62; H4 0.70 -0.61 2.60; N5 -0.43 -0.77 0.81; H6 -1.76 -0.50 0.58; H7 -0.70 -1.73 1.08; Zr(s) -1.35 0.44 -1.20; Si(s) 0.87 -1.14 -0.60"}}, "notes": ["No barrier was sought between the gas and its adsorbed state."], "run_times": ["a search for a fragment's poses with the learned potential PET-MAD (61 atoms): 139 s on 16 vCPUs (AMD EPYC).", "a search for a step's saddles with the learned potential PET-MAD (61 atoms): 725 s on 16 vCPUs (AMD EPYC).", "rev-vdW-DF2 search for a saddle and its ends in our DFT code, with the learned potential PET-MAD choosing the steps (61 atoms): 352 s on 16 vCPUs (AMD EPYC).", "rev-vdW-DF2 relaxation of a slab in our DFT code (54 atoms): 18 s on 16 vCPUs (AMD EPYC).", "rev-vdW-DF2 single point on a slab in our DFT code, with a search for lower electronic states, 3 runs (54 to 61 atoms): 11 to 191 s each on 16 vCPUs (AMD EPYC, Intel Xeon).", "r²SCAN+rVV10 single point on a slab in our DFT code, with a search for lower electronic states, 2 runs (54 to 61 atoms): 105 to 180 s each on 16 vCPUs (Intel Xeon).", "optB88-vdW single point on a slab in our DFT code, with a search for lower electronic states, 2 runs (54 to 61 atoms): 20 to 50 s each on 16 vCPUs (AMD EPYC, Intel Xeon).", "RPBE single point on a slab in our DFT code, with a search for lower electronic states, 2 runs (54 to 61 atoms): 16 to 22 s each on 16 vCPUs (AMD EPYC).", "searches for saddles and their ends with a learned potential, and not DFT (61 atoms): 26 s on one shared H100.", "rev-vdW-DF2 force constants of an adsorbate by finite differences in our DFT code, 2 runs (61 atoms): 229 to 379 s each on 16 vCPUs (AMD EPYC, Intel Xeon)."]}